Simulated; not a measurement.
{"formula": "Bi3NbO7", "space_group": "P-1", "property": "point defect", "of": {"defect": "O vacancy", "site": ["O", "2i", 0.2752, 0.0392, 0.4337]}, "method": {"name": "r²SCAN supercell at one k-point, searched from several starting structures in PBEsol, corrected for its size, and set against HSE06's band edges", "program": "VASP 6.6.1, with our DFT code for the band edges and the permittivity, and pydefect 0.10.1 for the correction", "known_error": "Seven anion vacancies' levels were 0.6 eV from measured ones on average; formation energies were 0.5 eV off for Schottky and Frenkel pairs, nearly all in halides, and a like calculation of neutral oxygen vacancies was 0.8 eV off."}, "notes": ["Only the nearest neighbours are listed, so longer bonds may be left out. In such a compound of Bi and Nb, HSE06's gap may be too wide as well as too narrow, and the levels' depths err with it. The edges' error also passes into the formation energies of charged states, and of those with a shallow or localised carrier.", "The remaining notes are on the crystal's structure and ground state.", "With spin–orbit coupling a gap in r²SCAN is usually too narrow, so it needn't be nearer the real one than the gap without."], "caution": "Some of these results are doubtful; see the notes after them.", "values": {"host_band_gap_eV": 3.51, "stable_charges": [2, 0], "further_charges_may_be_stable": true, "transition_levels": [{"charges": "+2/0", "above_valence_band_eV": 2.7, "below_conduction_band_eV": 0.81}], "formation_energy_with_fermi_level_at_valence_band_top_eV": {"+2": -3.35, "+1": -0.43, "0": 2.05}, "formation_energy_with_fermi_level_in_mid_gap_eV": 0.17, "growth_for_these_energies": {"favours_the_defect": "most", "chemical_potentials_from_elements_at_0_K_eV": {"O": -2.15}, "in_equilibrium_with": ["elemental Bi", "solid Bi₄Nb₂O₁₁ (structure by analogy)"]}, "opposite_growth": {"chemical_potentials_from_elements_at_0_K_eV": {"O": -1.1}, "in_equilibrium_with": ["O₂ gas at 1000 K and 1 bar"], "adds_to_formation_energy_eV": 1.05}, "capture_of_a_carrier": {"charge_before": 0, "captures": "hole", "zero_phonon_line_eV": 2.48, "relaxation_energy_eV": 0.57, "mean_phonon_energy_meV": 48, "huang_rhys_factor": null, "classical_barrier_to_nonradiative_capture_eV": 1.59, "emission_peak_if_radiative_eV": 1.91, "emission_width_at_300_K_eV": 0.46}}, "structure": {"cell": {"a": 6.657, "b": 6.966, "c": 7.64, "alpha": 73.15, "beta": 88.9, "gamma": 75.6}, "sites": [["Bi", "2i", 0.2599, 0.4884, 0.3805], ["Bi", "2i", 0.2657, 0.5389, 0.8719], ["Bi", "2i", 0.4841, 0.0148, 0.7569], ["Nb", "1a", 0, 0, 0], ["Nb", "1b", 0, 0, 0.5], ["O", "2i", 0.0924, 0.9295, 0.7684], ["O", "2i", 0.1036, 0.6978, 0.1264], ["O", "2i", 0.0972, 0.697, 0.5278], ["O", "2i", 0.2752, 0.0392, 0.4337], ["O", "2i", 0.2753, 0.0501, 0.0331], ["O", "2i", 0.4736, 0.3819, 0.689], ["O", "2i", 0.4725, 0.3343, 0.1292]], "relaxed_in": "r²SCAN", "starting_structure": "a guess, made by putting other elements into another crystal's structure, and relaxing or resizing it with learned potentials"}, "ground_state": {"method": "r²SCAN", "program": "our DFT code", "energy_above_hull_meV_per_atom": 0, "magnetic_order": "none"}, "notes_on_the_results": {"notes": ["By its imaginary polar vibration the perfect crystal would distort at 0 K, and these numbers are for the undistorted form.", "Charges from +2 to 0 were calculated, in a supercell of 66 atoms whose images lie 10.0 Å apart. There, at one mean-value k-point, away from Γ, VASP relaxed ten defect structures with PBEsol, and then, with r²SCAN, the best at each charge that the defect held. A relaxation stops, often at its first step in the second functional, once it is predicted to gain under 4 meV more in the first or 8 meV in the second, and that gain is counted. One that runs out of steps may have up to 50 meV left. The size correction (after Kumagai and Oba) uses a static permittivity taken as 67 to over 200 by axis. In our DFT code's perturbation theory with r²SCAN a polar vibration is imaginary, at 79i cm⁻¹, so the crystal has no static permittivity of its own, and that vibration is taken as real and very soft. Of two sites it is on the one that is lowest at a charge of +2, by 0.17 eV in PBEsol. Its other charges were started only there, and on another site its levels may differ. Of the seven sites that O has, only three were calculated.", "Aligned by the mean electrostatic potential, HSE06's valence-band top lies 0.49 eV below r²SCAN's, and its conduction-band bottom 0.31 eV above r²SCAN's, whose gap is 2.71 eV with the supercell's settings. These values leave out spin–orbit coupling, which narrows the ground state's gap by 0.26 eV. Unless it is said below, a deep level stays put while those edges move, so its depth changes by that edge's shift.", "The level (+2/0) takes more than one electron at once (negative U), and there the charge +1 lies 0.21 eV higher.", "At a charge of +2, one O atom nearby moves 1.0 Å, to lie between two empty sites, and then has 1 Nb at 1.93 Å and 1 Bi at 2.24 Å. At a charge of 0, its nearest Nb (at first 1.95 Å away) moves about 0.1 Å outwards, and its nearest Bi (at first 2.18 Å away) moves about 0.4 Å inwards.", "At a charge of 0 the defect can capture a hole from the valence-band top, which frees 2.48 eV. The atoms then move, by 6.6 amu^½ Å in mass-weighted distance, and give 0.57 eV to phonons, so the emission peaks at 1.91 eV. Of that relaxation, 0.27 eV is the correction for the cell's size, mostly for the ions' polarisation beyond it. The motion and its forces are only those within the cell. By the forces that set off that motion, the phonons' mean energy is 48 meV, and so the Huang–Rhys factor is 12. That makes the band 0.39 eV wide at half its height in the cold, and 0.46 eV at 300 K. The two states' parabolas cross 1.6 eV up, which is the classical barrier to capture without light. Any error in HSE06's gap passes into these energies. This capture is at the level (+1/0), 2.48 eV above the valence-band top and 1.03 eV below the conduction-band bottom. That isn't among the levels above, since the state at a charge of +1 misses being stable by 0.21 eV where it comes nearest. In that state, with one unpaired electron and 36% of the atoms' spin on one Bi, its nearest Nb (at first 1.95 Å away) moves about 0.15 Å outwards, and its nearest Bi (at first 2.18 Å away) moves about 0.05 Å inwards. Stiff modes rule the phonons' mean energy, and far softer ones the atoms' motion, so that Huang–Rhys factor can't be trusted. In our tests in GaN, this method's emission peaks were 0.15 to 0.9 eV too low.", "It didn't settle on every site, so a lower one may have been missed. No run was made at a negative charge, since the search stops where PBEsol shows no level of the defect's own for more electrons, so such a state isn't ruled out.", "O₂ is taken as no richer than at 1000 K and 1 bar, and all else is at 0 K. With the Fermi level less than 1.67 eV above the valence-band top its energy is below zero, so it would form until it had pushed the Fermi level back.", "The remaining notes are on the crystal's structure and ground state.", "Without spin–orbit coupling, a wide gap in r²SCAN of an oxide of Bi is typically within about 10% of the measured edge of absorption."]}, "run_times": {"this_property": ["Our DFT code, r²SCAN single point (22 atoms, 36 k-points): 15 s on 4 vCPUs (AMD EPYC).", "Our DFT code, HSE06 single point with band energies (22 atoms, 36 k-points, bands at 3 k-points): 4.2 min on 16 vCPUs (AMD EPYC).", "Our DFT code, r²SCAN single point with band energies (22 atoms, 75 k-points, bands at 4 k-points): 12 s on 16 vCPUs (AMD EPYC).", "Our DFT code, r²SCAN DFPT Γ-point phonons, permittivity and Born charges with their ground state (22 atoms, 36 k-points, further k-points of its own for the field's response): 92 s on 16 vCPUs (AMD EPYC).", "pydefect, finite-size charge corrections, 15 runs: 2 to 5 s each on 4 vCPUs, summing to 36 s.", "Its runs, timed or not, include those on the perfect crystal, and any on an element, but not those behind its hull of competing phases."]}}